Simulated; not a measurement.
{"formula": "Sr2Zn2Sb3", "space_group": "C2/m", "property": "band gap under pressure", "method": {"name": "r²SCAN+rVV10, from cells of slightly less and more volume with the shape and atoms relaxed, at 0 K", "program": "dft", "known_error": "In our tests of r²SCAN on nine mostly stiff crystals without moments, the gap's dE/d ln V was on average 1.0 eV from the measured one and its dE/dP 7 meV per GPa, though a soft crystal's error per GPa can be many times that."}, "notes": ["The remaining notes are on the crystal's structure and ground state.", "The ground state's two gaps alone don't show whether spin–orbit coupling has inverted the bands."], "caution": "Some of these results are doubtful; see the notes after them.", "values": {"gap_slope_with_pressure_meV_per_GPa": 2.4, "gap_slope_with_log_volume_eV": -0.1, "least_direct_gap_slope_with_log_volume_eV": -0.36, "hydrostatic_bulk_modulus_GPa": 44.3}, "structure": {"cell": {"a": 17.222, "b": 4.567, "c": 12.651, "beta": 126.65}, "sites": [["Sr", "4i", 0.1003, 0, 0.4426], ["Sr", "4i", 0.2384, 0, 0.8426], ["Zn", "4i", 0.0924, 0, 0.154], ["Zn", "4i", 0.4611, 0, 0.1914], ["Sb", "4i", 0.1068, 0, 0.9535], ["Sb", "4i", 0.3453, 0, 0.6989], ["Sb", "4i", 0.4162, 0, 0.3673]], "relaxed_in": "r²SCAN+rVV10", "starting_structure": "a calculated one, made by putting other elements into a structure from the Materials Project or the Crystallography Open Database and relaxing it with the learned potential PET-OMat"}, "ground_state": {"method": "r²SCAN+rVV10", "program": "dft", "energy_above_hull_meV_per_atom": 0, "band_gap_eV": 0.11, "band_gap_with_spin_orbit_eV": 0.05, "magnetic_order": "none"}, "notes_on_the_results": {"notes": ["With 1% less and more volume (steps of 0.01 in ln V), and the shape and atoms relaxed, the pressure changes by +0.45 and −0.43 GPa, which is a bulk modulus of 44.3 GPa. Each 1% of volume changes a by 0.39%, b by 0.26% and c by 0.31%, and the angles too.", "The r²SCAN+rVV10 gap changes by +1 meV when squeezed and by −1 meV when stretched, so dE/d ln V is −0.10 eV and dE/dP is 2.4 meV per GPa.", "The least direct gap changes by +4 meV when squeezed and by −4 meV when stretched, so its dE/d ln V is −0.36 eV and its dE/dP is 8.2 meV per GPa.", "A slope of under 1 eV in the volume is within the method's error, so even its sign is unsure.", "Spin–orbit coupling more than halves the gap in r²SCAN+rVV10, so these values, which leave it out, may be far off.", "The remaining notes are on the crystal's structure and ground state.", "In r²SCAN+rVV10, a gap as narrow as this crystal's is often half the real one, or less."]}, "run_times": {"this_property": ["r²SCAN+rVV10 relaxation in a fixed cell, 7 runs (14 atoms, 108 k-points): from 25 s (1 step) to 53 s (5 steps) on 16 vCPUs (Intel Xeon), summing to 4.8 min.", "r²SCAN+rVV10 single point with band energies, 3 runs (14 atoms, 81 k-points, bands at 119 k-points): 28 to 38 s each on 16 vCPUs (Intel Xeon), summing to 1.7 min.", "Together these used 1.7 vCPU-hours."]}}